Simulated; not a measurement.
{"formula": "Cr2RhPt9", "space_group": "P4/mmm", "property": "magnetocrystalline anisotropy and orbital moments", "method": {"name": "r²SCAN with spin–orbit coupling, in the projected form, by second variation, summed by tetrahedra", "program": "dft", "known_error": "On 20 ferromagnetic metals in our tests, given their measured structures and orders, it had the measured easy direction for 16 and the anisotropy constant within a factor of two for 10, but another order can reverse its sign. r²SCAN has no unique form for spins that can tilt. On 60 random magnets with small cells, in the DFT code but with smearing, older PAW data and coarser k-meshes, the spin–orbit part in its multicollinear form, which we trust less, differed from the projected form's by a median of 21%, and had the other sign for 6. In the projected form, second variation came within 10% of self-consistent runs for 56 of the 58 of those that had both."}, "notes": ["With so heavy an element, second variation can be a third off a self-consistent result.", "The anisotropy is for 0 K, and includes the dipolar energy. We haven't tested the orbital moments against measurements.", "The remaining notes are on the crystal's structure and ground state.", "r²SCAN puts the magnetic metals Cr, Fe and Co too low in energy beside many of their compounds, so one that has been made can seem unstable, most of all where that element is among its competing phases.", "The magnetic orders were compared without spin–orbit coupling, which is strong on Rh, and can change which is lowest.", "r²SCAN can give a metal moments that are too large, or that the real one lacks, and can choose the wrong order."], "structure": {"cell": {"a": 3.899, "c": 11.751}, "sites": [["Cr", "2g", 0, 0, 0.3321], ["Rh", "1a", 0, 0, 0], ["Pt", "1c", 0.5, 0.5, 0], ["Pt", "2e", 0, 0.5, 0.5], ["Pt", "2h", 0.5, 0.5, 0.3346], ["Pt", "4i", 0, 0.5, 0.169]], "relaxed_in": "r²SCAN", "starting_structure": "a calculated one from the Alexandria database"}, "values": {"anisotropy_constant_MJ_per_m3": -1.48, "anisotropy_energy_meV_per_magnetic_atom": -0.83, "easy_plane_at_right_angles_to": "c", "direction_is_clear_of_the_k_point_error": true, "orbital_moments_μB": {"spins along c": {"Cr": 0.107, "Rh": 0.051}, "spins along [110]": {"Cr": 0.114, "Rh": 0.044}}}, "ground_state": {"method": "r²SCAN", "program": "dft", "energy_above_hull_meV_per_atom": 6, "magnetic_order": "antiferromagnetic"}, "notes_on_the_results": {"notes": ["In the calculated order, spins are opposed in all of the Cr–Cr pairs at 3.90 Å and in all at 3.95 Å. The real crystal's pattern can be another.", "Spin–orbit coupling is added to the collinear state by second variation. In r²SCAN the spin moments within atomic spheres are Cr ±3.17, Rh ±0.94 μB. The magnetic atoms are taken to be those of Cr.", "The spins lie in the plane at right angles to c. Along c they cost 0.83 meV per magnetic atom more, so K = −1.48 MJ/m³, to within about 0.16 from the k-points and how they are summed.", "In meV per magnetic atom, the energy along [110] less that along c is made of −0.67 from spin–orbit coupling in second variation with smearing, −0.17 from removing the smearing and +0.01 from the dipolar fields between the atoms (without a sample's shape). Half the change in each element's spin–orbit energy is Cr −0.04, Rh +0.09, Pt −0.46. That splits what two elements cause together equally between them, and would add up to the first part if second order were exact. Here the shares add up to −0.41, which is far from it, so they are at best a rough guide to which element causes the anisotropy.", "Orbital moments are means over a site's atoms, projected on orthogonalised (Löwdin) atomic orbitals, in second variation, and positive where parallel to the atom's spin.", "The dipolar part is summed over the spin density of the run without spin–orbit coupling. It leaves out each atom's field on itself, taking an atom to be all the points that lie nearest to it.", "In its projected form, r²SCAN sees the spin density only along the direction that is being tested, so a tilt of the spins away from that direction has no exchange field.", "The finest k-mesh has 3,969 points. The directions' energies are summed on it by tetrahedra, which have no smearing but converge more slowly with the k-mesh. The density, the spin and orbital moments and the elements' shares have a Gaussian smearing of 0.1 eV. The PAW data and the cutoff, of 627 eV, are the defaults of the DFT code."]}, "run_times": {"this_property": ["r²SCAN single point (24 atoms, 147 k-points, spin-polarised): 48 s on 8 vCPUs (Intel Xeon).", "NumPy and SciPy, dipolar sum over the spin density: 17 s on 8 vCPUs (Intel Xeon).", "r²SCAN single point with force-theorem magnetic anisotropy, continued from the converged state, 2 runs (24 atoms, 147 k-points, spin-polarised): 9.2 min (1,176-point k-mesh for the non-self-consistent bands) and 23 min (3,969-point k-mesh for the non-self-consistent bands) on 8 vCPUs (Intel Xeon).", "Together these used 4.5 vCPU-hours."]}}